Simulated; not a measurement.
{"formula": "GaAlTe2", "space_group": "P-6m2", "property": "orbital make-up of the electronic states", "method": {"name": "r²SCAN+rVV10, with Löwdin's projections of the states", "program": "our DFT code", "known_error": "In our tests on 61 crystals, our DFT code and VASP agreed within 0.05 eV on a centre and 1 point on a share nine times in ten, but another choice of orbitals often changes a share by 10 to 60% of itself, and typically moves a centre by 0.1 eV, or by 0.3 for an early metal's d and 0.7 for a metal's p."}, "notes": ["Our DFT code projects the states on free atoms' orbitals, made orthogonal by Löwdin's method, and our own script averages over energy, so counts and shares are approximate.", "A shell's centre is the mean energy of the middle 80% of its filled states, over all its element's atoms, and its marks are the means around their 10% and 90% points. Its count includes its share of the bonds, so a formally empty shell has one too.", "Energies are from the valence-band top, and states are counted down to −17 eV. A shell may have gaps between its marks, so its centre is a mean and needn't be a level. Weight in a distant band can pull a mark far out, and the centre too.", "The shares of the highest filled and the lowest empty state are means over any states that are degenerate with them. Those within 0.3 eV can differ, since a flatter band nearby can outweigh that state.", "The rest of the states lies in shells that aren't named, such as most elements' outer s, or in no orbital, as between the atoms.", "These states are calculated without spin–orbit coupling, which would split Te 5p.", "The remaining notes are on the crystal's structure and ground state.", "Without spin–orbit coupling, a narrow gap in r²SCAN+rVV10 of a compound of Sb, Te, Hg or Tl can be too wide as well as too narrow."], "caution": "The crystal's structure or ground state is in some doubt; see the notes after the results.", "structure": {"cell": {"a": 4.076, "c": 17.142}, "sites": [["Ga", "2g", 0, 0, 0.0708], ["Al", "2h", "1/3", "2/3", 0.4253], ["Te", "2g", 0, 0, 0.3513], ["Te", "2i", "2/3", "1/3", 0.144]], "relaxed_in": "r²SCAN+rVV10", "starting_structure": "a calculated one, made by putting other elements into a structure from the Materials Project or the Crystallography Open Database and relaxing it with the learned potential PET-OMat"}, "values": {"filled_shells": {"Ga 4s": {"electrons_per_atom": 1.2, "centre_eV": -7.01, "lower_mark_eV": -11.6, "upper_mark_eV": -3.5}, "Ga 4p": {"electrons_per_atom": 1.9, "centre_eV": null, "lower_mark_eV": null, "upper_mark_eV": -1.7}, "Al 3p": {"electrons_per_atom": 1.9, "centre_eV": null, "lower_mark_eV": null, "upper_mark_eV": -1.5}, "Te 5s": {"electrons_per_atom": 1.7, "centre_eV": -11.57, "lower_mark_eV": -12.5, "upper_mark_eV": -6.9}, "Te 5p": {"electrons_per_atom": 4.2, "centre_eV": -3.1, "lower_mark_eV": -6.0, "upper_mark_eV": -1.5}}, "shares_within_0.3_eV_of_the_valence_band_top_percent": {"Te 5p": 69, "Ga 4p": 10, "Al 3p": 10, "Ga 4s": 3, "Te 5s": 2, "the rest": 6}, "shares_within_0.3_eV_of_the_conduction_band_bottom_percent": {"Te 5p": 36, "Ga 4s": 32, "Al 3p": 12, "Te 5s": 4, "Ga 4p": 4, "the rest": 11}, "shares_of_the_highest_filled_state_percent": {"Te 5p": 73, "Al 3p": 9, "Ga 4p": 9, "Ga 4s": 3, "Te 5s": 1, "the rest": 6}, "shares_of_the_lowest_empty_state_percent": {"Te 5p": 37, "Ga 4s": 33, "Al 3p": 14, "Te 5s": 5, "Ga 4p": 2, "the rest": 11}}, "ground_state": {"method": "r²SCAN+rVV10", "program": "our DFT code", "energy_above_hull_meV_per_atom": 14, "magnetic_order": "none"}, "notes_on_the_results": {"notes": ["Part of Ga 4p lies far down, among the s bands, which pull its lower mark down to −11.8 eV, and can pull its centre too, which comes out at −4.46 eV, so neither is given as a value.", "Part of Al 3p lies far down, among the s bands, which pull its lower mark down to −11.8 eV, and can pull its centre too, which comes out at −4.26 eV, so neither is given as a value.", "The remaining notes are on the crystal's structure and ground state.", "The crystal lies 14 meV per atom above another structure of this formula, one from our own calculations in space group Cm."]}, "run_times": {"this_property": ["Our DFT code, r²SCAN+rVV10 single point with density of states (8 atoms, 192 k-points, 1,024-point k-mesh for the density of states): 20 s on 16 vCPUs (AMD EPYC)."]}}